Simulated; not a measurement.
{"formula": "Na3La2UTe6", "space_group": "C2/m", "property": "orbital make-up of the electronic states", "method": {"name": "r²SCAN+rVV10, with Löwdin's projections of the states", "program": "our DFT code", "known_error": "In our tests on 61 crystals, our DFT code and VASP agreed within 0.05 eV on a centre and 1 point on a share nine times in ten, but another choice of orbitals often changes a share by 10 to 60% of itself, and typically moves a centre by 0.1 eV, or by 0.3 for an early metal's d and 0.7 for a metal's p."}, "notes": ["Our DFT code projects the states on free atoms' orbitals, made orthogonal by Löwdin's method, and our own script averages over energy, so counts and shares are approximate.", "A shell's centre is the mean energy of the middle 80% of its filled states, over all its element's atoms, and its marks are the means around their 10% and 90% points. Its count includes its share of the bonds, so a formally empty shell has one too.", "Energies are from the valence-band top, and states are counted down to −12 eV, or −17 for La 5d, U 6d, Te 5s and Te 5p. A shell may have gaps between its marks, so its centre is a mean and needn't be a level. Weight in a distant band can pull a mark far out, and the centre too.", "In reality the 5f states of U are much changed by spin–orbit coupling and by correlation, which are left out, so their figures are only a rough guide.", "The shares of the highest filled and the lowest empty state are means over any states that are degenerate with them. Those within 0.3 eV can differ, since a flatter band nearby can outweigh that state.", "The rest of the states lies in shells that aren't named, such as most elements' outer s, or in no orbital, as between the atoms. Most metals' empty p shells aren't projected on, so their neighbours' counts and shares take in part of that weight.", "The d shells of La and U are wide enough to take in part of the neighbours' states, so their weight in the filled states can be too high.", "The f shell of La is empty in the free atom, so its count is mixed in from other states, and its weight in the filled states depends much on the projection.", "r²SCAN puts the empty f levels of La too low, so their share of the lowest empty states can be too high.", "These states are calculated without spin–orbit coupling, which would split Te 5p.", "The remaining notes are on the crystal's structure and ground state.", "A partly filled 5f shell has several states in r²SCAN, and a calculation can end in one that is up to 0.1 eV per atom above the lowest, with another gap and another ranking of the magnetic orders.", "The ground state's moments on uranium are the spins alone, without the orbital moments that spin–orbit coupling brings. The real moments on uranium, and their order, may be quite different, or they may vanish.", "With moments on an open 5f shell, the gap in r²SCAN+rVV10 was typically one to two thirds of HSE06's in our tests, both without spin–orbit coupling, which may narrow them.", "With spin–orbit coupling a gap in r²SCAN+rVV10 is usually too narrow, so it needn't be nearer the real one than the gap without.", "r²SCAN+rVV10 can choose the wrong magnetic order, or give one to a crystal that really has none."], "caution": "The crystal's structure or ground state is in some doubt; see the notes after the results.", "values": {"filled_shells": {"La 5d": {"electrons_per_atom": 1.8, "centre_eV": null, "lower_mark_eV": null, "upper_mark_eV": -2.0}, "La 4f": {"electrons_per_atom": 0.2, "centre_eV": -1.98, "lower_mark_eV": -4.1, "upper_mark_eV": -1.3}, "U 6d": {"electrons_per_atom": 2.0, "centre_eV": null, "lower_mark_eV": null, "upper_mark_eV": -2.1}, "U 5f": {"electrons_per_atom": 3.2, "centre_eV": -0.19, "lower_mark_eV": -1.6, "upper_mark_eV": 0.0}, "Te 5s": {"electrons_per_atom": 1.7, "centre_eV": -10.97, "lower_mark_eV": -11.2, "upper_mark_eV": -10.6}, "Te 5p": {"electrons_per_atom": 4.7, "centre_eV": -2.57, "lower_mark_eV": -3.6, "upper_mark_eV": -1.7}}, "shares_within_0.3_eV_of_the_valence_band_top_percent": {"U 5f": 91, "Te 5p": 5, "La 5d": 2, "U 6d": 1, "La 4f": 1, "the rest": 1}, "shares_within_0.3_eV_of_the_conduction_band_bottom_percent": {"La 5d": 55, "U 6d": 22, "Te 5p": 8, "La 4f": 3, "U 5f": 2, "the rest": 9}, "shares_of_the_highest_filled_state_percent": {"U 5f": 88, "Te 5p": 9, "La 5d": 1, "La 4f": 1, "the rest": 1}, "shares_of_the_lowest_empty_state_percent": {"La 5d": 57, "U 6d": 26, "Te 5p": 7, "the rest": 9}}, "structure": {"cell": {"a": 19.87, "b": 4.589, "c": 9.106, "beta": 102.61}, "sites": [["Na", "2a", 0, 0, 0], ["Na", "4i", 0.3326, 0, 0.667], ["La", "4i", 0.3339, 0, 0.1679], ["U", "2c", 0, 0, 0.5], ["Te", "4i", 0.1642, 0, 0.583], ["Te", "4i", 0.1675, 0, 0.0814], ["Te", "4i", 0.5, 0, 0.2567]], "relaxed_in": "r²SCAN+rVV10", "starting_structure": "a calculated one from the Alexandria database"}, "ground_state": {"method": "r²SCAN+rVV10", "program": "our DFT code", "energy_above_hull_meV_per_atom": 1, "magnetic_order": "antiferromagnetic"}, "notes_on_the_results": {"notes": ["Part of La 5d lies far down, among the s bands, which pull its lower mark down to −9.3 eV, and can pull its centre too, which comes out at −3.28 eV, so neither is given as a value.", "Part of U 6d lies far down, among the s bands, which pull its lower mark down to −10.7 eV, and can pull its centre too, which comes out at −3.66 eV, so neither is given as a value.", "The remaining notes are on the crystal's structure and ground state.", "The ground state's band edges weren't searched for again with spin–orbit coupling, so its gap with that may be too wide."]}, "run_times": {"this_property": ["Our DFT code, r²SCAN+rVV10 single point with density of states, with its SCF unconverged (24 atoms, 48 k-points, 294-point k-mesh for the density of states, spin-polarised): 17 min on 16 vCPUs (Intel Xeon).", "Our DFT code, r²SCAN+rVV10 single point with density of states (24 atoms, 48 k-points, 294-point k-mesh for the density of states, spin-polarised): 30 min on 32 vCPUs (Intel Xeon).", "Together these used 21 vCPU-hours."]}}